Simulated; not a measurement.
{"formula": "Ag3OsBr2F6", "space_group": "C2/m", "property": "effective masses", "method": {"name": "r²SCAN without spin–orbit coupling or phonons, as the bare bands' conductivity masses, averaged over each edge's carriers at 300 K", "program": "The DFT code and BoltzTraP2 26.3.1"}, "notes": ["A carrier's mass is the harmonic mean over directions.", "The distance to the next band is the least at one k-point, among the states within 0.1 eV of the edge.", "Spin–orbit coupling on its heavy atoms can change the masses markedly.", "The moments are held in their order, which a real crystal may have lost at 300 K. Another order, even of nearly the same energy, can halve or double a heavy mass.", "Values are capped at 50 mₑ. A heavier mass is only rough, and the interpolation's noise can make it far too light.", "The remaining notes are on the crystal's structure and ground state.", "With spin–orbit coupling a gap in r²SCAN is usually too narrow, so it needn't be nearer the real one than the gap without.", "The magnetic orders were compared without spin–orbit coupling, which is strong on Os, and can change which is lowest.", "r²SCAN can choose the wrong magnetic order, or give one to a crystal that really has none."], "caution": "Some of these results are doubtful; see the notes after them.", "structure": {"cell": {"a": 13.687, "b": 7.046, "c": 4.649, "beta": 91.29}, "sites": [["Ag", "2a", 0, 0, 0], ["Ag", "4f", 0.25, 0.25, 0.5], ["Os", "2d", 0, 0.5, 0.5], ["Br", "4i", 0.1867, 0, 0.1353], ["F", "4i", 0.3876, 0, 0.7289], ["F", "8j", 0.0603, 0.3069, 0.725]], "relaxed_in": "r²SCAN", "starting_structure": "a calculated one from the Alexandria database"}, "values": {"electron_mass_mₑ": "over 50", "electron_masses_by_direction_mₑ": {"at 14° from [101]": 29, "along b": "over 50", "at 31° from c": "over 50"}, "electron_density_of_states_mass_mₑ": 23, "effective_density_of_conduction_states_at_300_K_per_cm3": 2.8e+21, "distance_to_the_next_conduction_band_of_its_spin_eV": 0.0, "hole_mass_mₑ": 1.6, "hole_masses_by_direction_mₑ": {"at 10° from the normal to the ab plane": 1.1, "along b": 1.4, "at 10° from a": 3.6}, "hole_density_of_states_mass_mₑ": 2.2, "effective_density_of_valence_states_at_300_K_per_cm3": 8e+19, "distance_to_the_next_valence_band_of_its_spin_eV": 0.0}, "ground_state": {"method": "r²SCAN", "program": "dft", "energy_above_hull_meV_per_atom": 0, "magnetic_order": "antiferromagnetic"}, "notes_on_the_results": {"notes": ["Electrons: 29.2 mₑ at 14° from [101], 59 along b and 260 at 31° from c, with a harmonic mean of 55. Their density-of-states mass, with all bands and valleys, is 23.0 mₑ. At the edge's own wavevector, the next band of its spin lies 0.04 eV higher. Among the states within 0.1 eV of the edge, that vertical distance falls to zero.", "The gap of these bands, 1.09 eV, is well under HSE06's, 1.97, so their edges may be other states than the real ones, or have other shapes.", "The magnetic cell is twice as large as the crystal's primitive cell. That folds the bands, so the next band can be the same one, brought from another wavevector.", "The remaining notes are on the crystal's structure and ground state.", "Without a U, the gap in r²SCAN of a compound with moments on an open d shell can be several times too narrow."], "on_the_method": {"known_error": "We have no test on magnets or on bands as narrow as its electrons', whose masses depend strongly on the functional, and whose real carriers often hop as small polarons."}}, "run_times": {"this_property": ["r²SCAN single point with band energies, 5 runs (24 atoms, 96 k-points, spin-polarised): from 17 s (bands at 40 k-points) to 4.3 min (bands at 229 k-points) on 16 vCPUs, summing to 8.7 min.", "BoltzTraP2, band interpolation and Boltzmann transport (24 atoms, 16 bands, 370 irreducible k-points): 10 s on 4 vCPUs (AMD EPYC).", "Together these used 2.3 vCPU-hours."]}}